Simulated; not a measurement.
{"fragment": "CCHCHCHC(C)CHC", "formula": "C8H4", "face": "Ru(0001)", "about": "Part of a network of reactions for the thermal atomic layer deposition of Ru on itself. The slab was cut from the crystal at rev-vdW-DF2's lattice (a = 2.711, c = 4.276 Å), and is 6.4 Å thick, with its lowest 50% of atoms held. In rev-vdW-DF2's tests of this slab with Cl, CO and an adatom, a finer k-mesh than the energies' moved an energy of adsorption by up to 0.01 eV (0.5%), a wider cell (where the site was the same) by 0.01 eV (0.6%), and more held layers by 0.07 eV (3.3%), where the percentages are of those energies' mean size.", "method": "Plane-wave PAW DFT. rev-vdW-DF2 made the structures and vibrations, from starts that learned potentials proposed, and r²SCAN+rVV10, optB88-vdW and RPBE are single points on those structures. optB88-vdW is close kin to rev-vdW-DF2, so their agreement shows little, and RPBE has no dispersion, so it binds large fragments too weakly. A star marks what is adsorbed. Each fragment is alone in its cell on a clean face, where a film that grows is crowded and rough. Energies are electronic, with no zero-point energy unless they say so. The slab is Ru64, with its lowest 32 atoms held, in a cell of 1.02 nm² by 25 Å, with a dipole correction. Its k-mesh is 2×2 shifted for structures and 3×3 shifted for energies, which are extrapolated from a Gaussian smearing of 0.2 eV. Each energy had a search for lower electronic states. rev-vdW-DF2's also tested for a magnet, and the other methods have spin only where it found one. Free molecules and solids were relaxed in rev-vdW-DF2 too, in cells and meshes of their own, and each method has one cutoff for them and the slab. Atoms count as bonded within 1.22 times the sum of their covalent radii plus 0.1 Å, and hollows of different stacking aren't told apart. Wavenumbers are with the slab held still, so by the reduced mass the stretch of a bond to one of its atoms is too low, by up to about half where that atom is much the lighter.", "search": "The learned potential PET-MAD relaxed 112 starts, which were made by docking it at random sites. It then tried 96 changes to the lowest. Another learned potential relaxed 144 more starts. DFT relaxed 3 of the proposed structures.", "known_errors": ["Against 9 binding energies of H, O and small molecules on Ru, Rh and Ir, derived from measurements, the mean absolute error was 0.33 eV (29% of the mean size) in rev-vdW-DF2, 0.49 (43%) in r²SCAN+rVV10, 0.33 (29%) in optB88-vdW and 0.29 (25%) in RPBE. In rev-vdW-DF2, all of them were too strong. RPBE's error is mostly that of NH₃ and two alkanes, which it binds too weakly or not at all. In rev-vdW-DF2, 7 differences between them of over 0.2 eV (0.61 on average) were 25% off, and 100% had the right sign. So rev-vdW-DF2 missed our pass mark (0.2 eV and 25%, with differences under 50% off and 85% right in sign). Trends between faces are barely tested. No measured case had a halogen, a precursor or a large ligand, or was on Mo or a compound.", "A random 75 early fragments were searched again, about three times as hard and from another seed. In rev-vdW-DF2 that found a state over 0.1 eV lower (3% of a mean formation energy) in 6 of them, by at most 0.8 eV. The larger ones among them had had about 50 to 65 starts on PET-MAD, where later ones have 112."], "first_starts_that_became_something_else_on_PET-MAD": {"cyclo[C(CHC)CCCHCHCH]*": 7, "cyclo[C(C)CHCCCHCHCH]*": 3, "CCHCHCHCCCHC*": 3, "cyclo[CCH(CHC(C)(CHC))CH]*": 2, "others": 5}, "formation_energy_eV": {"reaction": "8 CH4(g) → CCHCHCHC(C)CHC* + 14 H2(g)", "rev-vdW-DF2": 7.35, "r²SCAN+rVV10": 8.31, "optB88-vdW": 7.54, "RPBE": 10.05, "range": "2.70 eV, 32% of their mean size (0.96 eV without RPBE)", "signs": "agree"}, "in_rev-vdW-DF2": {"bonded": "C to 3 Ru (×3); C to 1 Ru (×3)", "bonds_to_the_slab_Å": {"C1–Ru(s)": [1.99, 2.04, 2.08], "C2–Ru(s)": [2.42], "C8–Ru(s)": [2.38], "C9–Ru(s)": [1.96, 1.98, 2.11], "C10–Ru(s)": [2.36], "C12–Ru(s)": [2.03, 2.03, 2.07]}, "own_bonds_Å": {"C1–C2": 1.42, "C2–C4": 1.44, "C4–C6": 1.39, "C6–C8": 1.43, "C8–C9": 1.43, "C8–C10": 1.49, "C10–C12": 1.43}, "bader_charge_e": -1.46, "bader_charges_e": {"C1": -0.48, "C2": -0.07, "C4": -0.0, "C6": -0.01, "C8": -0.05, "C9": -0.46, "C10": -0.08, "C12": -0.49}, "work_function_eV": {"clean": 5.3, "with_it": 4.66}, "d_band_centre_of_the_bonded_atoms_when_clean_eV": -1.46, "largest_move_of_a_slab_atom_Å": 0.15, "wavenumbers_cm-1": "83 190 205 242 305 343 376 407 442 463 484 497 531 566 587 705 718 767 796 841 917 934 983 1109 1149 1196 1247 1267 1336 1374 1436 1481 3006 3042 3044 3061", "poses_and_their_eV_above_it_on_the_structures_mesh": [["C to 3 Ru (×3); C to 1 Ru (×3)", 0.0], ["C to 3 Ru (×3); C to 1 Ru (×5)", 0.08], ["C to 3 Ru (×3); C to 1 Ru (×2)", 0.42]], "structure_Å": "C1 0.00 0.00 1.34; C2 -0.82 -0.51 2.38; H3 -0.50 -1.48 2.78; C4 -1.89 0.07 3.15; H5 -2.27 -0.61 3.91; C6 -2.58 1.28 3.09; H7 -3.41 1.37 3.80; C8 -2.38 2.39 2.22; C9 -1.32 2.46 1.27; C10 -3.18 3.65 2.22; H11 -3.92 3.83 3.00; C12 -2.68 4.66 1.34; Ru(s) 1.41 -0.80 0.11; Ru(s) 0.04 1.59 0.15; Ru(s) -1.41 -0.84 0.06; Ru(s) -2.78 1.56 0.04; Ru(s) -1.28 3.99 0.03; Ru(s) -4.11 3.87 0.06; Ru(s) -2.72 6.29 0.14"}, "run_times": ["a search for a fragment's poses with the learned potential PET-MAD (76 atoms): 538 s on 16 vCPUs (AMD EPYC).", "relaxations with a learned potential, and not DFT (76 atoms): 24 s on one shared H100.", "rev-vdW-DF2 relaxation of a slab, 4 runs (64 to 76 atoms): 29 to 96 s each on 16 vCPUs (AMD EPYC).", "rev-vdW-DF2 single point on a slab, with a search for lower electronic states, 4 runs (64 to 76 atoms): 18 to 319 s each on 16 vCPUs (AMD EPYC).", "r²SCAN+rVV10 single point on a slab, with a search for lower electronic states, 2 runs (64 to 76 atoms): 115 to 136 s each on 16 vCPUs (AMD EPYC).", "optB88-vdW single point on a slab, with a search for lower electronic states, 2 runs (64 to 76 atoms): 35 to 48 s each on 16 vCPUs (AMD EPYC).", "RPBE single point on a slab, with a search for lower electronic states, 2 runs (64 to 76 atoms): 31 to 40 s each on 16 vCPUs (AMD EPYC).", "rev-vdW-DF2 force constants of an adsorbate by finite differences in the DFT code, 2 runs (76 atoms): 492 to 504 s each on 16 vCPUs (AMD EPYC)."]}